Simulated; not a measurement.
{"formula": "CdF2", "space_group": "Fm-3m", "property": "relaxed structure and ground state", "method": {"name": "optB88-vdW", "program": "VASP 6.6.1", "in_general": "The crystal is relaxed with density functional theory in VASP, a plane-wave PAW code, using optB88-vdW, a nonlocal van der Waals functional, with spin. DFT starts from a learned potential's guess (PET-MAD or PET-OMat) where that lies near the starting structure, and from the starting structure too where the guess goes far. A few collinear magnetic orders are tried wherever a moment survives, and the relaxation keeps the starting symmetry unless such an order lowers it. All this is at 0 K, for perfectly ordered crystals, without zero-point energy, spin–orbit coupling or a Hubbard U. VASP gives the energies, forces and stresses, and our own optimiser moves the atoms and the cell, with the stress corrected for the finite cutoff."}, "structure": {"cell": {"a": 5.433}, "sites": [["Cd", "4a", 0, 0, 0], ["F", "8c", 0.25, 0.25, 0.25]], "relaxed_in": "optB88-vdW", "starting_structure": "a measured one from the Crystallography Open Database", "before_relaxation": {"space_group": "Fm-3m", "cell": {"a": 5.388}, "sites": [["Cd", "4a", 0, 0, 0], ["F", "8c", 0.25, 0.25, 0.25]]}}, "values": {"volume_Å3_per_atom": 13.37, "density_g_per_cm3": 6.23, "formation_energy_eV_per_atom": -2.351, "band_gap_eV": 2.97, "least_direct_gap_eV": 3.48, "magnetic_order": "none"}, "measured": ["Measured at an unlisted temperature: a = 5.388 Å (Wyckoff, Crystal Structures, volume 1, 1963; COD 9009006). The relaxed volume is 2.5% larger."], "notes_on_the_results": {"notes": ["Relaxed CdF₂: space group Fm-3m, 3 atoms in the primitive cell, 13.37 Å³ per atom, 6.23 g/cm³", "Neighbours: Cd has 8 F at 2.35 Å [CdF₈ cube]. F has 4 Cd at 2.35 Å. The shortest Cd–Cd distance is 3.84 Å.", "Formation energy: −2.351 eV per atom, from hcp Cd (space group P6_3/mmc) and F₂ molecules.", "Magnetism: no moments survive from a start with parallel spins.", "Band gap (optB88-vdW): 2.97 eV, indirect, from W to Γ. The least direct gap is 3.48 eV, at Γ."]}, "run_times": {"this_calculation": ["VASP, optB88-vdW single point, 2 runs (3 atoms): 13 s (8×8×8 k-mesh) and 2.1 min (5×5×5 k-mesh, spin-polarised, light settings) on 16 vCPUs (AMD EPYC).", "The learned potential PET-OMat, finite-difference Hessian to precondition DFT's relaxation (3 atoms): 11 s on 4 vCPUs (AMD EPYC).", "VASP, optB88-vdW relaxation (3 atoms, 5×5×5 k-mesh, 3 steps): 36 s on 16 vCPUs (AMD EPYC).", "VASP, optB88-vdW single point with band energies (3 atoms, 6×6×6 k-mesh, bands at 83 k-points): 18 s on 16 vCPUs (AMD EPYC).", "Together these used 52 vCPU-minutes."]}}